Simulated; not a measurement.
{"series": "on Si(100)-(2×1), with one H on each dimer atom: a precursor of Co binds at Si–H and loses Cp as CpH", "what_changes": "the rest of the precursor", "about": "These values are gathered from the members' own records, and the series may have further members that aren't given here. A pair of members is compared in the methods that have both. The methods disagree on it if two put it in opposite orders, each by more than any stated margin, and it's otherwise too close to tell if one is within that margin. Signs are counted likewise. A percentage is null where the mean size is within the margin. Agreement between methods doesn't show that they're right.", "quantities": [{"quantity": "the largest rise on the whole way from the reactants to the products, any desorption included, in eV", "methods_and_checks": ["Plane-wave PAW DFT on slabs in the DFT code, with no zero-point terms. A learned potential proposed the structures, r²SCAN+rVV10 converged them, and any other method is a single point on those. This sort of step hasn't been checked against measurements. Where 17 of our saddles' energies from the gas were set against experiments, mostly for small molecules on silicon and metals, r²SCAN+rVV10 was off by 0.38 eV on average (70% of their mean size), and too low in 16. On the same structures the error was 0.30 eV (55%) in rev-vdW-DF2, 0.28 eV (51%) in RPBE. RPBE has no dispersion term, so can put a state that dispersion binds, as it does a large adsorbed molecule, far too high. The methods' agreement is therefore also counted without it. A value “on a cluster” is a hybrid's on the slab, corrected to the named method on a cluster that is cut from it, and so isn't independent of that hybrid's."], "members": [{"member": "CoCp(CO)₂", "note": "Its own record lists a doubt. One of its bonds parts where no saddle was located, so its value may be too low.", "r²SCAN+rVV10": 1.32, "HSE06-D3(BJ)": 1.52, "rev-vdW-DF2": 1.25, "RPBE": 1.97, "ωB97M-V on a cluster": 1.8}, {"member": "CoCp₂", "note": "Its own record lists a doubt. Its largest rise ends at a product far above its lowest.", "r²SCAN+rVV10": 1.63, "HSE06-D3(BJ)": 1.19, "rev-vdW-DF2": 2.05, "RPBE": 1.79}], "agreement": {"margin": 0.03, "all methods but RPBE and ωB97M-V on a cluster": {"on_each_member's_sign": {"agree": 2, "disagree": 0}, "on_each_pair's_order": {"agree": 0, "disagree": 1}}, "all methods": {"on_each_member's_sign": {"agree": 2, "disagree": 0}, "on_each_pair's_order": {"agree": 0, "disagree": 1}}, "HSE06-D3(BJ) against r²SCAN+rVV10": {"on_each_member's_sign": {"agree": 2, "disagree": 0}, "on_each_pair's_order": {"agree": 0, "disagree": 1}, "mean_difference": -0.12, "mean_absolute_difference_as_percent_of_the_mean_size": 21.7, "mean_absolute_difference_in_changes_between_members_as_percent_of_their_mean_size": 206.5}, "rev-vdW-DF2 against r²SCAN+rVV10": {"on_each_member's_sign": {"agree": 2, "disagree": 0}, "on_each_pair's_order": {"agree": 1, "disagree": 0}, "mean_difference": 0.175, "mean_absolute_difference_as_percent_of_the_mean_size": 16.6, "mean_absolute_difference_in_changes_between_members_as_percent_of_their_mean_size": 158.1}, "RPBE against r²SCAN+rVV10": {"on_each_member's_sign": {"agree": 2, "disagree": 0}, "on_each_pair's_order": {"agree": 0, "disagree": 1}, "mean_difference": 0.405, "mean_absolute_difference_as_percent_of_the_mean_size": 27.5, "mean_absolute_difference_in_changes_between_members_as_percent_of_their_mean_size": 158.1}}}, {"quantity": "the adsorption energy, in eV", "methods_and_checks": ["Plane-wave PAW DFT on slabs in the DFT code, with no zero-point terms. A learned potential proposed the structures, r²SCAN+rVV10 converged them, and any other method is a single point on those. This sort of step hasn't been checked against measurements. Where 17 of our saddles' energies from the gas were set against experiments, mostly for small molecules on silicon and metals, r²SCAN+rVV10 was off by 0.38 eV on average (70% of their mean size), and too low in 16. On the same structures the error was 0.30 eV (55%) in rev-vdW-DF2, 0.28 eV (51%) in RPBE. RPBE has no dispersion term, so can put a state that dispersion binds, as it does a large adsorbed molecule, far too high. The methods' agreement is therefore also counted without it. A value “on a cluster” is a hybrid's on the slab, corrected to the named method on a cluster that is cut from it, and so isn't independent of that hybrid's."], "members": [{"member": "CoCp(CO)₂", "note": "Its own record lists a doubt.", "r²SCAN+rVV10": -0.42, "HSE06-D3(BJ)": -0.5, "rev-vdW-DF2": -0.39, "RPBE": 0.34, "ωB97M-V on a cluster": -0.47}, {"member": "CoCp₂", "note": "Its own record lists a doubt. Its largest rise ends at a product far above its lowest.", "r²SCAN+rVV10": -0.53, "HSE06-D3(BJ)": -0.6, "rev-vdW-DF2": -0.57, "RPBE": 0.27, "ωB97M-V on a cluster": -0.57}], "agreement": {"margin": 0.03, "all methods but RPBE and ωB97M-V on a cluster": {"on_each_member's_sign": {"agree": 2, "disagree": 0}, "on_each_pair's_order": {"agree": 1, "disagree": 0}}, "all methods": {"on_each_member's_sign": {"agree": 0, "disagree": 2}, "on_each_pair's_order": {"agree": 1, "disagree": 0}}, "HSE06-D3(BJ) against r²SCAN+rVV10": {"on_each_member's_sign": {"agree": 2, "disagree": 0}, "on_each_pair's_order": {"agree": 1, "disagree": 0}, "mean_difference": -0.075, "mean_absolute_difference_as_percent_of_the_mean_size": 15.8, "mean_absolute_difference_in_changes_between_members_as_percent_of_their_mean_size": 9.1}, "rev-vdW-DF2 against r²SCAN+rVV10": {"on_each_member's_sign": {"agree": 2, "disagree": 0}, "on_each_pair's_order": {"agree": 1, "disagree": 0}, "mean_difference": -0.005, "mean_absolute_difference_as_percent_of_the_mean_size": 7.4, "mean_absolute_difference_in_changes_between_members_as_percent_of_their_mean_size": 63.6}, "RPBE against r²SCAN+rVV10": {"on_each_member's_sign": {"agree": 0, "disagree": 2}, "on_each_pair's_order": {"agree": 1, "disagree": 0}, "mean_difference": 0.78, "mean_absolute_difference_as_percent_of_the_mean_size": 164.2, "mean_absolute_difference_in_changes_between_members_as_percent_of_their_mean_size": 36.4}, "ωB97M-V on a cluster against r²SCAN+rVV10": {"on_each_member's_sign": {"agree": 2, "disagree": 0}, "on_each_pair's_order": {"agree": 1, "disagree": 0}, "mean_difference": -0.045, "mean_absolute_difference_as_percent_of_the_mean_size": 9.5, "mean_absolute_difference_in_changes_between_members_as_percent_of_their_mean_size": 9.1}}}, {"quantity": "the reaction energy, in eV", "methods_and_checks": ["Plane-wave PAW DFT on slabs in the DFT code, with no zero-point terms. A learned potential proposed the structures, r²SCAN+rVV10 converged them, and any other method is a single point on those. This sort of step hasn't been checked against measurements. Where 17 of our saddles' energies from the gas were set against experiments, mostly for small molecules on silicon and metals, r²SCAN+rVV10 was off by 0.38 eV on average (70% of their mean size), and too low in 16. On the same structures the error was 0.30 eV (55%) in rev-vdW-DF2, 0.28 eV (51%) in RPBE. RPBE has no dispersion term, so can put a state that dispersion binds, as it does a large adsorbed molecule, far too high. The methods' agreement is therefore also counted without it. A value “on a cluster” is a hybrid's on the slab, corrected to the named method on a cluster that is cut from it, and so isn't independent of that hybrid's."], "members": [{"member": "CoCp(CO)₂", "note": "Its own record lists a doubt.", "r²SCAN+rVV10": 0.35, "HSE06-D3(BJ)": 0.44, "rev-vdW-DF2": 0.3, "RPBE": 0.63, "ωB97M-V on a cluster": 0.64}, {"member": "CoCp₂", "note": "Its own record lists a doubt. In HSE06-D3(BJ) another of its products lies lower. Its largest rise ends at a product far above its lowest.", "r²SCAN+rVV10": 0.48, "HSE06-D3(BJ)": 0.56, "rev-vdW-DF2": 0.34, "RPBE": 0.82}], "agreement": {"margin": 0.03, "all methods but RPBE and ωB97M-V on a cluster": {"on_each_member's_sign": {"agree": 2, "disagree": 0}, "on_each_pair's_order": {"agree": 1, "disagree": 0}}, "all methods": {"on_each_member's_sign": {"agree": 2, "disagree": 0}, "on_each_pair's_order": {"agree": 1, "disagree": 0}}, "HSE06-D3(BJ) against r²SCAN+rVV10": {"on_each_member's_sign": {"agree": 2, "disagree": 0}, "on_each_pair's_order": {"agree": 1, "disagree": 0}, "mean_difference": 0.085, "mean_absolute_difference_as_percent_of_the_mean_size": 20.5, "mean_absolute_difference_in_changes_between_members_as_percent_of_their_mean_size": 7.7}, "rev-vdW-DF2 against r²SCAN+rVV10": {"on_each_member's_sign": {"agree": 2, "disagree": 0}, "on_each_pair's_order": {"agree": 1, "disagree": 0}, "mean_difference": -0.095, "mean_absolute_difference_as_percent_of_the_mean_size": 22.9, "mean_absolute_difference_in_changes_between_members_as_percent_of_their_mean_size": 69.2}, "RPBE against r²SCAN+rVV10": {"on_each_member's_sign": {"agree": 2, "disagree": 0}, "on_each_pair's_order": {"agree": 1, "disagree": 0}, "mean_difference": 0.31, "mean_absolute_difference_as_percent_of_the_mean_size": 74.7, "mean_absolute_difference_in_changes_between_members_as_percent_of_their_mean_size": 46.2}}}]}